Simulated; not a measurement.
{"formula": "Mg3ZnGa2", "space_group": "Ibam", "property": "orbital make-up of the electronic states", "method": {"name": "r²SCAN, with Löwdin's projections of the states", "program": "our DFT code", "known_error": "In our tests on 61 crystals, our DFT code and VASP agreed within 0.05 eV on a centre and 1 point on a share nine times in ten, but another choice of orbitals often changes a share by 10 to 60% of itself, and typically moves a centre by 0.1 eV, or by 0.3 for an early metal's d and 0.7 for a metal's p."}, "notes": ["Our DFT code projects the states on free atoms' orbitals, made orthogonal by Löwdin's method, and our own script averages over energy, so counts and shares are approximate.", "A shell's centre is the mean energy of the middle 80% of its filled states, over all its element's atoms, and its marks are the means around their 10% and 90% points. Its count includes its share of the bonds, so a formally empty shell has one too.", "In our tests against measurement (in arXiv:1505.05245 and arXiv:2007.11150), r²SCAN put the d states of Zn and Cd 1.6 to 3.2 eV too high.", "Energies are from the Fermi level, and states are counted down to −17 eV. A shell may have gaps between its marks, so its centre is a mean and needn't be a level. Weight in a distant band can pull a mark far out, and the centre too.", "Densities of states are of both spins, and are converged to about 5%, except beside narrow peaks and in dips. Those at the Fermi level are averaged over about 0.1 eV, so beside a steep edge they take in its tail.", "The rest of the states lies in shells that aren't named, such as most elements' outer s, or in no orbital, as between the atoms. Most metals' empty p shells aren't projected on, so their neighbours' counts and shares take in part of that weight."], "values": {"filled_shells": {"Zn 3d": {"electrons_per_atom": 10.0, "centre_eV": -7.64, "lower_mark_eV": -8.0, "upper_mark_eV": -7.3}, "Ga 4s": {"electrons_per_atom": 1.7, "centre_eV": -6.33, "lower_mark_eV": -8.6, "upper_mark_eV": -2.3}, "Ga 4p": {"electrons_per_atom": 3.5, "centre_eV": -2.4, "lower_mark_eV": -5.6, "upper_mark_eV": -0.5}}, "states_at_the_fermi_level_per_eV_per_atom": 0.3, "mean_states_per_eV_per_atom_in_ranges_from_the_fermi_level": {"−1.5 to 0 eV": 0.37, "−0.3 to 0 eV": 0.3, "0 to 0.3 eV": 0.28, "0 to 1.5 eV": 0.3}, "shares_at_the_fermi_level_percent": {"Ga 4p": 71, "Ga 4s": 5, "Zn 3d": 1, "the rest": 24}, "states_at_the_fermi_level_per_eV_per_atom_of_its_element": {"Zn 3d": 0.012, "Ga 4s": 0.041, "Ga 4p": 0.63}}, "structure": {"cell": {"a": 5.66, "b": 14.115, "c": 5.743}, "sites": [["Mg", "4a", 0, 0, 0.25], ["Mg", "8j", 0.2455, 0.1771, 0], ["Zn", "4b", 0.5, 0, 0.25], ["Ga", "8j", 0.2366, 0.3716, 0]], "relaxed_in": "r²SCAN", "starting_structure": "a calculated one from the Alexandria database"}, "ground_state": {"method": "r²SCAN", "program": "our DFT code", "energy_above_hull_meV_per_atom": 65, "magnetic_order": "none"}, "notes_on_the_results": {"notes": ["Within 1.5 eV of the Fermi level the density of states, per eV and atom and averaged over about 0.1 eV, is highest (0.42) at −0.60 eV. Within 1.5 eV of the Fermi level it is lowest (0.26) at +0.30 eV."]}, "run_times": {"this_property": ["Our DFT code, r²SCAN single point with density of states (12 atoms, 7×7×7 k-mesh, 13×13×13 k-mesh for the density of states): 74 s on 16 vCPUs (Intel Xeon)."]}}